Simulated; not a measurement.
{"material": "amorphous SiO₂/largely crystalline HfO₂ with an oxide layer of 75% In and 25% V", "family": "dipole layers between amorphous silica and largely crystalline hafnia", "design": {"dopant": "In", "codopant": "V", "share": 25}, "added_cations_1e14_per_cm2": {"In": 5.44, "V": 1.81}, "method": "Learned potentials made this structure. NEP89 quenched the two films, and PET-MAD relaxed them, and then, with every mass set to 25 u, melted the middle of the stack at 5000 K, held it at 3200 K for 4.5 ps, cooled it to 1400 K in 9 ps and then to 100 K, and relaxed it. r²SCAN at 500 eV (PAW, Γ point, dipole correction) then relaxed it for up to 12 steps, towards 0.12 eV/Å. Atoms tagged 0 stayed where the potentials put them, and those tagged 2 moved as one body. The undoped stacks' and crystalline oxides' values were calculated beforehand in the DFT code, with the same PAW files. A threshold shift is the vacuum step of a blank, which is the same stack with a layer of HfO₂, less this stack's.", "check_against_measurements": "This method missed its check: for six elements, differences between mean shifts were 0.32 V off, where 0.25 was allowed and predicting no change gives 0.44. That supports a large change's direction, and not its size. The other quantities are unchecked. No measured shift was compared for In. No measured shift was compared for V.", "limits": "There is no silicon channel, gate metal or fixed charge, and the layer was put at the interface by hand. The potentials have no explicit long-range electrostatics. PET-MAD's energies favour large dipoles more than r²SCAN's do, so it probably exaggerates differences between layers. The slab's free faces can set its gap. The melt's height is fixed by an assumed volume for each oxide, which the added thickness mostly repeats.", "note": "This is one small glass. Its step scatters from glass to glass by 0.6 to 1.2 V, depending on the layer, so only the mean of many is a prediction. A state's shares are as the DFT code divides it among the atoms, and another division would give other shares.", "zero_of_the_shifts": "The blank only adds HfO₂ to HfO₂, which should shift nothing, yet its vacuum step lies 0.26 ± 0.05 V from that of the stack with no layer, for an unknown cause. So the zero of these shifts is unsure by about that much, and those from the blank were mostly more negative than the measured ones. This layer's mean shift is negative from the blank and positive from the stack with no layer, so the calculation doesn't show which way it moves a threshold.", "threshold_shift_of_all_cells_V": {"mean": -0.093, "standard_error": 0.066, "cells": 123, "mean_from_the_stack_with_no_layer": 0.174}, "r2SCAN": {"vacuum_step_hafnia_less_silica_eV": -1.647, "slab_gap_eV": 2.045, "highest_filled_state_shares": {"Si": 0.02, "O": 0.95, "Hf": 0.0, "In": 0.03, "V": 0.0}, "lowest_empty_state_shares": {"Si": 0.0, "O": 0.23, "Hf": 0.01, "In": 0.04, "V": 0.72}, "threshold_shift_V": 0.399, "largest_force_left_eV_per_angstrom": 0.086, "dopants": {"In": {"effective_coordination_number": 4.15, "oxygen_bond_angstrom": 2.08, "share_of_its_oxygens_on_Si": 0.5, "share_of_its_oxygens_on_Hf": 0.22}, "V": {"effective_coordination_number": 3.9, "oxygen_bond_angstrom": 1.733, "share_of_its_oxygens_on_Si": 0.0, "share_of_its_oxygens_on_Hf": 0.56}}, "Si_O_Si_bridges": 44, "oxygens_on_one_Si": 8, "O_O_bonds": 0}, "structure_from_the_learned_potentials": {"cell_angstrom": [10.5, 10.5, 29.0], "elements": "Si O O O O O O Si O Si O O Si O Si Si O O O O O O O Si O Si Si Si O Si O O Si O Si O O O Si Si O O O O O O Si Si O O O O O O Si Si O O O O O Si Si O O O O Si O Si O Si Hf O O Hf O O Hf Hf Hf O O Hf O O Hf O O O O O O Hf Hf O O Hf O O O O O O O O Hf O O Hf O O Hf Hf O O Hf O O O O O O Hf O Hf O O O Hf O O O Hf Hf Hf Hf O O O O O Hf Hf In O In O O O O O O In V O V O O In O O O O In In", "tags": "1110101010101110100110010101011000111110100101100001110011010011010000012111122211122211212122121112111211122212212212112221211112122121212122221111111111111111111111", "positions_angstrom": [[2.648, 6.645, 14.065], [2.28, 10.068, 11.441], [1.812, 5.731, 18.233], [4.388, 4.452, 5.97], [2.138, 7.279, 11.128], [7.135, 4.186, 5.903], [1.855, 2.224, 11.883], [8.097, 5.47, 6.279], [5.557, 3.42, 11.129], [2.338, 1.19, 5.715], [6.14, 1.363, 9.701], [5.652, 2.505, 7.348], [5.472, 7.241, 9.557], [6.934, 6.526, 9.751], [8.944, 4.744, 11.312], [0.326, 8.301, 8.34], [7.984, 8.644, 11.48], [5.387, 7.601, 7.948], [7.51, 8.94, 6.882], [5.994, 9.459, 13.131], [3.858, 6.56, 15.163], [2.685, 3.723, 7.683], [7.8, 0.941, 7.472], [1.232, 3.366, 10.911], [9.202, 10.196, 5.326], [4.878, 2.087, 10.459], [0.176, 9.542, 5.658], [3.071, 5.99, 11.12], [9.549, 5.746, 5.578], [2.779, 0.915, 12.166], [9.351, 6.308, 11.219], [5.148, 8.707, 5.686], [6.307, 1.23, 8.12], [0.181, 9.492, 7.272], [1.533, 8.743, 10.917], [4.599, 3.858, 19.863], [9.497, 8.102, 9.27], [4.272, 6.235, 10.058], [7.362, 5.172, 8.987], [5.132, 10.328, 5.943], [8.119, 4.192, 10.011], [1.743, 5.409, 5.743], [5.978, 4.854, 8.184], [2.263, 4.627, 10.779], [0.517, 6.892, 7.55], [3.608, 2.114, 9.412], [6.564, 3.448, 12.48], [0.481, 6.482, 5.976], [0.49, 7.967, 5.19], [2.345, 2.781, 5.257], [3.814, 0.568, 5.397], [5.516, 8.459, 10.639], [1.514, 8.828, 9.289], [10.304, 3.87, 11.467], [2.765, 4.144, 6.112], [6.256, 7.944, 6.618], [3.472, 5.94, 12.725], [6.408, 6.935, 12.678], [8.501, 5.274, 7.854], [4.318, 1.223, 11.727], [6.557, 0.323, 5.28], [7.849, 10.387, 6.211], [6.459, 8.392, 12.017], [0.041, 8.698, 11.547], [1.267, 0.123, 5.085], [1.052, 2.643, 9.447], [5.297, 0.058, 7.568], [2.272, 2.344, 8.428], [1.971, 1.234, 7.298], [5.749, 4.013, 6.794], [7.004, 6.656, 5.999], [9.276, 7.903, 10.882], [9.982, 2.206, 23.479], [1.892, 0.389, 20.214], [7.128, 3.987, 20.145], [0.448, 5.675, 19.743], [9.824, 7.522, 19.989], [3.584, 3.955, 23.906], [2.142, 7.453, 22.384], [4.733, 5.703, 23.472], [3.105, 4.095, 18.436], [0.871, 7.932, 16.186], [4.352, 5.774, 18.247], [9.981, 5.705, 23.488], [5.982, 5.704, 21.887], [6.024, 0.453, 23.854], [5.845, 2.24, 19.785], [7.236, 9.28, 18.37], [8.833, 7.456, 23.915], [2.745, 0.319, 16.447], [8.836, 0.462, 23.914], [9.849, 0.381, 20.162], [8.834, 3.954, 23.91], [4.731, 9.2, 23.478], [0.559, 9.171, 19.848], [0.732, 9.198, 21.903], [7.204, 1.988, 12.688], [8.474, 0.407, 18.73], [2.856, 3.882, 16.417], [0.776, 3.957, 23.852], [7.109, 7.453, 20.215], [5.14, 1.706, 15.299], [7.374, 2.137, 18.281], [3.26, 9.202, 22.09], [9.46, 3.856, 16.461], [2.204, 2.182, 18.451], [3.212, 7.434, 18.665], [8.512, 2.206, 22.09], [0.776, 0.455, 23.853], [7.398, 7.455, 22.381], [4.407, 9.079, 18.203], [3.584, 7.453, 23.905], [9.983, 9.204, 23.49], [5.748, 5.677, 19.766], [8.511, 9.207, 22.103], [3.256, 5.704, 22.089], [8.346, 7.468, 18.543], [0.739, 2.204, 21.897], [9.766, 9.264, 18.084], [4.595, 7.455, 20.126], [0.73, 5.708, 21.901], [3.263, 2.202, 22.096], [6.025, 3.96, 23.853], [3.144, 0.294, 18.459], [3.585, 0.451, 23.909], [5.737, 9.21, 19.775], [0.905, 2.523, 15.005], [7.136, 0.507, 20.283], [9.854, 3.806, 19.583], [7.399, 0.456, 22.386], [1.871, 7.394, 20.251], [8.51, 5.706, 22.1], [6.024, 7.45, 23.849], [8.398, 4.207, 18.161], [7.396, 3.956, 22.381], [0.606, 2.137, 19.705], [4.731, 2.203, 23.485], [6.609, 3.817, 16.517], [5.985, 2.21, 21.902], [7.115, 5.829, 18.242], [0.775, 7.456, 23.862], [5.985, 9.199, 21.896], [2.146, 3.953, 22.38], [2.148, 0.452, 22.382], [9.712, 1.781, 15.866], [2.312, 8.179, 13.7], [0.867, 4.488, 15.798], [9.998, 1.554, 17.959], [7.612, 1.21, 15.822], [2.791, 0.689, 13.771], [7.854, 4.467, 12.468], [10.239, 10.196, 15.316], [1.931, 9.117, 18.385], [1.954, 9.636, 14.981], [9.982, 8.784, 16.351], [8.632, 7.798, 16.314], [6.211, 2.251, 16.627], [1.822, 4.012, 20.194], [4.875, 2.106, 17.841], [5.353, 5.881, 13.973], [5.65, 3.931, 13.716], [9.609, 5.866, 18.18], [4.65, 0.514, 19.879], [1.333, 5.781, 14.364], [2.97, 2.099, 15.378], [6.43, 0.686, 13.96]]}, "structure_after_r2SCAN": {"cell_angstrom": [10.5, 10.5, 29.0], "elements": "Si O O O O O O Si O Si O O Si O Si Si O O O O O O O Si O Si Si Si O Si O O Si O Si O O O Si Si O O O O O O Si Si O O O O O O Si Si O O O O O Si Si O O O O Si O Si O Si Hf O O Hf O O Hf Hf Hf O O Hf O O Hf O O O O O O Hf Hf O O Hf O O O O O O O O Hf O O Hf O O Hf Hf O O Hf O O O O O O Hf O Hf O O O Hf O O O Hf Hf Hf Hf O O O O O Hf Hf In O In O O O O O O In V O V O O In O O O O In In", "tags": "1110101010101110100110010101011000111110100101100001110011010011010000012111122211122211212122121112111211122212212212112221211112122121212122221111111111111111111111", "positions_angstrom": [[2.54, 6.396, 14.022], [2.324, 9.915, 11.426], [1.735, 5.314, 18.186], [4.388, 4.452, 5.97], [2.091, 7.126, 11.047], [7.135, 4.186, 5.903], [1.826, 2.08, 11.863], [8.097, 5.47, 6.279], [5.52, 3.371, 11.172], [2.338, 1.19, 5.715], [6.129, 1.347, 9.704], [5.652, 2.505, 7.348], [5.461, 7.181, 9.536], [6.938, 6.497, 9.747], [8.947, 4.659, 11.301], [0.326, 8.301, 8.34], [7.975, 8.538, 11.497], [5.387, 7.601, 7.948], [7.51, 8.94, 6.882], [5.956, 9.264, 13.14], [3.739, 6.415, 15.136], [2.685, 3.723, 7.683], [7.8, 0.941, 7.472], [1.228, 3.256, 10.906], [9.202, 10.196, 5.326], [4.86, 2.043, 10.471], [0.176, 9.542, 5.658], [3.067, 5.869, 11.076], [9.549, 5.746, 5.578], [2.767, 0.78, 12.143], [9.346, 6.227, 11.202], [5.148, 8.707, 5.686], [6.307, 1.23, 8.12], [0.181, 9.492, 7.272], [1.533, 8.62, 10.906], [4.547, 3.423, 19.812], [9.497, 8.078, 9.272], [4.277, 6.154, 10.036], [7.368, 5.146, 8.984], [5.132, 10.328, 5.943], [8.104, 4.141, 9.998], [1.743, 5.409, 5.743], [5.978, 4.854, 8.184], [2.291, 4.484, 10.761], [0.517, 6.892, 7.55], [3.594, 2.098, 9.427], [6.56, 3.379, 12.5], [0.481, 6.482, 5.976], [0.49, 7.967, 5.19], [2.345, 2.781, 5.257], [3.814, 0.568, 5.397], [5.496, 8.391, 10.625], [1.522, 8.787, 9.288], [10.308, 3.786, 11.457], [2.765, 4.144, 6.112], [6.256, 7.944, 6.618], [3.448, 5.805, 12.686], [6.359, 6.775, 12.603], [8.501, 5.274, 7.854], [4.307, 1.135, 11.724], [6.557, 0.323, 5.28], [7.849, 10.387, 6.211], [6.44, 8.251, 11.985], [0.047, 8.598, 11.551], [1.267, 0.123, 5.085], [1.029, 2.582, 9.429], [5.297, 0.058, 7.568], [2.272, 2.344, 8.428], [1.971, 1.234, 7.298], [5.749, 4.013, 6.794], [7.004, 6.656, 5.999], [9.275, 7.826, 10.874], [9.913, 1.778, 23.43], [1.839, -0.035, 20.158], [7.072, 3.565, 20.092], [0.385, 5.258, 19.702], [9.767, 7.114, 19.942], [3.515, 3.526, 23.856], [2.073, 7.025, 22.335], [4.664, 5.275, 23.422], [3.04, 3.68, 18.416], [0.8, 7.534, 16.137], [4.29, 5.352, 18.215], [9.912, 5.277, 23.438], [5.913, 5.276, 21.838], [5.955, 0.025, 23.804], [5.792, 1.806, 19.73], [7.185, 8.861, 18.324], [8.764, 7.028, 23.865], [2.737, -0.05, 16.393], [8.767, 0.034, 23.864], [9.796, -0.041, 20.12], [8.765, 3.526, 23.86], [4.662, 8.772, 23.428], [0.51, 8.751, 19.791], [0.663, 8.77, 21.853], [7.17, 1.899, 12.665], [8.425, -0.017, 18.69], [2.795, 3.559, 16.396], [0.706, 3.528, 23.803], [7.05, 7.034, 20.17], [5.073, 1.493, 15.217], [7.328, 1.701, 18.239], [3.191, 8.774, 22.041], [9.414, 3.481, 16.431], [2.149, 1.768, 18.399], [3.162, 7.02, 18.603], [8.442, 1.778, 22.041], [0.707, 0.027, 23.803], [7.328, 7.027, 22.331], [4.365, 8.662, 18.154], [3.515, 7.025, 23.855], [9.914, 8.776, 23.44], [5.69, 5.255, 19.717], [8.442, 8.779, 22.054], [3.187, 5.276, 22.039], [8.295, 7.047, 18.493], [0.67, 1.776, 21.847], [9.73, 8.854, 18.024], [4.537, 7.037, 20.071], [0.661, 5.28, 21.851], [3.194, 1.774, 22.046], [5.956, 3.532, 23.803], [3.1, -0.129, 18.408], [3.516, 0.023, 23.859], [5.686, 8.786, 19.723], [0.86, 2.177, 15.006], [7.083, 0.075, 20.237], [9.808, 3.381, 19.536], [7.33, 0.028, 22.336], [1.817, 6.974, 20.197], [8.44, 5.278, 22.05], [5.955, 7.022, 23.799], [8.33, 3.792, 18.125], [7.326, 3.528, 22.331], [0.546, 1.714, 19.649], [4.662, 1.775, 23.435], [6.585, 3.444, 16.556], [5.916, 1.782, 21.852], [7.055, 5.426, 18.204], [0.706, 7.028, 23.813], [5.916, 8.771, 21.846], [2.077, 3.525, 22.33], [2.079, 0.024, 22.332], [9.653, 1.421, 15.818], [2.086, 7.894, 13.627], [0.807, 4.158, 15.764], [9.942, 1.144, 17.911], [7.545, 0.889, 15.735], [2.753, 0.463, 13.732], [7.88, 4.358, 12.47], [10.183, 9.826, 15.291], [1.882, 8.703, 18.323], [1.852, 9.376, 14.9], [9.908, 8.371, 16.287], [8.556, 7.381, 16.286], [6.167, 1.878, 16.567], [1.763, 3.594, 20.152], [4.834, 1.674, 17.785], [5.299, 5.808, 13.964], [5.68, 3.86, 13.761], [9.543, 5.442, 18.156], [4.595, 0.091, 19.833], [1.316, 5.396, 14.288], [2.922, 1.78, 15.386], [6.353, 0.543, 13.834]]}, "run_times": ["melt and quench of 2 cells with the learned potential PET-MAD, 64 runs (166 atoms): 2,128 to 5,548 s each on 4 vCPUs (AMD EPYC, Intel Xeon).", "r²SCAN relaxation, 127 runs (166 atoms): 118 to 1,987 s each on 16 vCPUs (AMD EPYC, Intel Xeon).", "HSE06 single point, 4 runs (166 atoms): 522 to 996 s each on 16 vCPUs (AMD EPYC, Intel Xeon)."]}